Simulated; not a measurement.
{"material": "Zr₃Cu₄Si₂ on diamond(110)", "family": "contacts to diamond", "design": {"semiconductor": "diamond", "face": "(110)", "contact": "Zr3Cu4Si2", "termination": null}, "name": "Zr₃Cu₄Si₂ on diamond(110)", "semiconductor": "diamond", "semiconductor_face": "(110)", "contact": "Zr3Cu4Si2", "contact_structure": "relaxed from COD 1539121", "contact_space_group": "P-62m", "spin": "none, so any magnetic order is left out", "terminating_element": null, "segregated_element": null, "method": "Periodic cells of alternating semiconductor and contact, each with two interfaces and its own orientation of the contact, which takes the strain. The learned potential PET-MAD chose each cell's endings and arrangement. Our DFT code then relaxed all but the semiconductor's middle in r²SCAN (PAW, 480 eV). A barrier joins r²SCAN's Fermi level to the bulk's HSE06 band edges through the electrostatic potential in that middle, with spin–orbit coupling in the valence edge. It and the interface energy are means of the cell's two interfaces. The interface energy is against the bulk semiconductor and the strained contact, whose strain energy is the learned potential's, at the chemical potentials given, which are in the middle of any range that is left free, and against the pure element for any added atoms. That with no reservoir has each cell at the potentials that favour it least, of those that the two crystals allow. A relaxation has settled once its forces are under 0.12 eV/Å and the next step promises under 0.03 eV, or once they are under 0.35 eV/Å and two steps have gained under 0.03 eV.", "check_against_measurements": {"summary": "This method failed its comparison with measurements on such contacts. Against published hole barriers of 38 contacts on bare or terminated diamond, it was 0.62 eV off (root mean square), and 0.31 eV too high on average. The difference between two contacts or terminations was 0.66 eV off, which ties with the 0.67 eV of predicting none. Compounds and interface energies are unchecked. That comparison came before terminated faces were made to keep their order, and a rerun of most of those cases was no better. The calculated gap is 5.30 eV, against a measured 5.47 (as quoted by Baumann and Nemanich, Journal of Applied Physics 83, 2072, 1998). So these values are this method's, and aren't known to be a real contact's.", "properties": {}}, "notes": ["with one cell, the barrier is that of the arrangement found, and another search could give a different one", "every interface is clean and at 0 K; the search lets the outer 3 to 4 Å of each crystal mix, which for a reactive metal can take up most or all of the contact, as that may be only 11 Å thick", "the search is short and can miss the lowest arrangement, and the barriers have no image lowering or band bending", "the k-mesh is shifted to leave out the zone's centre, so states at a band's very edge aren't sampled; a negative barrier means that the Fermi level lies in the band, and its size is rough", "VASP supplied the band edges' small steps from the k-mesh to the true extrema, and the spin–orbit shift"], "electron_barrier_eV": 4.29, "hole_barrier_eV": 1.01, "hse06_band_gap_eV": 5.3, "interface_energy_J_per_m2": 4.1, "interface_energy_with_no_reservoir_J_per_m2": 4.54, "values_are": "means over the cells", "cells_without_a_result": 0, "barrier_standard_error_eV": 0.14, "barrier_standard_error_is": "from the 0.14 eV by which such a contact's cells usually scatter", "chemical_potentials_against_the_elements_eV": {"C": 0.0, "Zr": -0.57, "Cu": -0.42, "Si": -0.85}, "cells": [{"contact_face": "(11-21)", "contact_strains_percent": [2.9, -6.4], "area_angstrom2": 53.8, "formula": "C180Cu21Si13Zr18", "electron_barrier_eV": 4.29, "hole_barrier_eV": 1.01, "interface_energy_J_per_m2": 4.1, "rough_electron_barriers_at_the_semiconductors_upper_and_lower_faces_from_the_field_in_its_middle_eV": [4.4, 4.18], "k_mesh": [4, 4, 1], "largest_force_eV_per_angstrom": 0.259, "relaxation_settled": true, "thickest_mixed_layer_angstrom": 0.0, "contact_atoms": 52, "contact_atoms_over_3.6_angstrom_from_the_semiconductors": 35, "structure_from_the_learned_potential": {"lattice_angstrom": [[0.0, 7.121, 0.0], [-7.553, 0.0, 0.0], [-1.2, 2.921, 34.182]], "species": ["Cu", "Cu", "Zr", "Zr", "Si", "Si", "Cu", "Cu", "Cu", "Cu", "Zr", "Si", "Zr", "Si", "Zr", "Si", "C", "C", "C", "C", "C", "C", "C", "C", "C", "C", "C", "C", "C", "C", "C", "C", "C", "C", "C", "C", "C", "C", "C", "C", "C", "C", "C", "C", "C", "C", "C", "C", "C", "C", "C", "C", "C", "C", "C", "C", "C", "C", "C", "C", "C", "C", "C", "C", "C", "C", "C", "C", "C", "C", "C", "C", "C", "C", "C", "C", "C", "C", "C", "C", "C", "C", "C", "C", "C", "C", "C", "C", "C", "C", "C", "C", "C", "C", "C", "C", "C", "C", "C", "C", "C", "C", "C", "C", "C", "C", "C", "C", "C", "C", "C", "C", "C", "C", "C", "C", "C", "C", "C", "C", "C", "C", "C", "C", "C", "C", "C", "C", "C", "C", "C", "C", "C", "C", "C", "C", "C", "C", "C", "C", "C", "C", "C", "C", "C", "C", "C", "C", "C", "C", "C", "C", "C", "C", "C", "C", "C", "C", "C", "C", "C", "C", "C", "C", "C", "C", "C", "C", "C", "C", "C", "C", "C", "C", "C", "C", "C", "C", "C", "C", "C", "C", "C", "C", "C", "C", "C", "C", "C", "C", "C", "C", "C", "C", "C", "C", "Si", "Zr", "Zr", "Cu", "Zr", "Si", "Cu", "Cu", "Cu", "Zr", "Cu", "Zr", "Zr", "Si", "Si", "Cu", "Cu", "Zr", "Cu", "Cu", "Zr", "Zr", "Si", "Si", "Cu", "Cu", "Zr", "Cu", "Cu", "Zr", "Zr", "Si", "Si", "Cu", "Cu", "Zr"], "cartesian_positions_angstrom": [[-1.837, 6.411, -14.493], [-3.586, 4.643, -14.421], [-3.571, 1.88, -14.048], [-6.475, 6.288, -13.929], [-0.668, 1.148, -13.786], [-5.605, 3.682, -13.696], [-3.724, 6.396, -12.755], [-1.828, 4.818, -12.639], [-1.761, 2.408, -12.275], [-6.64, 4.825, -11.682], [-6.523, 2.143, -11.584], [-3.586, 1.118, -11.295], [-3.974, 3.896, -11.27], [-5.502, 6.793, -11.248], [-1.143, 6.918, -11.225], [-1.111, 3.888, -10.656], [-3.766, 1.86, -9.516], [-5.061, 2.684, -9.478], [-5.05, 6.164, -9.474], [-3.77, 5.328, -9.452], [-1.255, 1.751, -9.419], [-2.519, 6.168, -9.414], [-2.478, 2.686, -9.406], [-6.299, 1.845, -9.405], [-0.042, 2.631, -9.407], [-6.324, 5.364, -9.401], [-1.251, 5.334, -9.378], [-0.008, 6.184, -9.381], [-5.037, 0.016, -8.234], [-3.768, 0.89, -8.227], [-6.298, 0.89, -8.215], [-5.036, 3.571, -8.197], [-2.521, 7.116, -8.196], [-6.299, 4.425, -8.202], [-1.265, 0.868, -8.176], [0.002, 0.005, -8.179], [-3.775, 4.451, -8.174], [0.002, 3.556, -8.159], [-2.51, 3.568, -8.149], [-1.252, 4.438, -8.112], [-5.038, 2.662, -6.931], [-3.777, 1.775, -6.938], [-6.3, 5.341, -6.922], [-5.046, 6.239, -6.937], [-1.265, 1.769, -6.9], [-7.558, 2.66, -6.912], [-3.783, 5.348, -6.916], [-6.296, 1.775, -6.93], [-2.52, 6.23, -6.91], [-2.523, 2.668, -6.902], [-7.546, 6.245, -6.909], [-1.25, 5.352, -6.896], [-6.294, 4.445, -5.663], [-5.034, 3.555, -5.667], [-3.784, 4.453, -5.658], [-3.785, 0.892, -5.667], [-7.556, 3.554, -5.657], [-6.298, 0.896, -5.667], [-1.266, 0.887, -5.649], [-2.528, 0.002, -5.656], [-5.04, 0.005, -5.669], [-2.524, 3.558, -5.643], [-1.261, 4.45, -5.654], [-0.002, 0.002, -5.651], [-5.04, 2.668, -4.406], [-3.782, 1.782, -4.408], [-5.031, 6.23, -4.409], [-6.297, 1.779, -4.404], [-3.776, 5.343, -4.404], [-0.0, 2.671, -4.401], [-2.521, 2.663, -4.396], [-1.258, 1.781, -4.4], [-2.522, 6.23, -4.401], [-6.29, 5.346, -4.406], [-1.263, 5.342, -4.402], [-7.553, 6.226, -4.401], [0.0, 0.0, -3.147], [-1.259, 4.451, -3.147], [0.0, 3.561, -3.147], [-1.259, 0.89, -3.147], [-5.036, 0.0, -3.147], [-6.294, 4.451, -3.147], [-5.036, 3.561, -3.147], [-6.294, 0.89, -3.147], [-2.518, 0.0, -3.147], [-3.777, 4.451, -3.147], [-2.518, 3.561, -3.147], [-3.777, 0.89, -3.147], [-6.294, 1.78, -1.888], [0.0, 6.231, -1.888], [-6.294, 5.341, -1.888], [0.0, 2.67, -1.888], [-3.777, 1.78, -1.888], [-5.036, 6.231, -1.888], [-3.777, 5.341, -1.888], [-5.036, 2.67, -1.888], [-1.259, 1.78, -1.888], [-2.518, 6.231, -1.888], [-1.259, 5.341, -1.888], [-2.518, 2.67, -1.888], [-5.036, 3.561, -0.629], [-6.294, 0.89, -0.629], [-5.036, 0.0, -0.629], [-6.294, 4.451, -0.629], [-2.518, 3.561, -0.629], [-3.777, 0.89, -0.629], [-2.518, 0.0, -0.629], [-3.777, 4.451, -0.629], [0.0, 3.561, -0.629], [-1.259, 0.89, -0.629], [0.0, 0.0, -0.629], [-1.259, 4.451, -0.629], [-3.777, 5.341, 0.629], [-5.036, 2.67, 0.629], [-3.777, 1.78, 0.629], [-5.036, 6.231, 0.629], [-1.259, 5.341, 0.629], [-2.518, 2.67, 0.629], [-1.259, 1.78, 0.629], [-2.518, 6.231, 0.629], [-6.294, 5.341, 0.629], [-7.553, 2.67, 0.629], [-6.294, 1.78, 0.629], [-7.553, 6.231, 0.629], [-2.518, 0.0, 1.888], [-3.777, 4.451, 1.888], [-2.518, 3.561, 1.888], [-3.777, 0.89, 1.888], [0.0, 0.0, 1.888], [-1.259, 4.451, 1.888], [0.0, 3.561, 1.888], [-1.259, 0.89, 1.888], [-5.036, 0.0, 1.888], [-6.294, 4.451, 1.888], [-5.036, 3.561, 1.888], [-6.294, 0.89, 1.888], [-1.259, 1.78, 3.147], [-2.518, 6.231, 3.147], [-1.259, 5.341, 3.147], [-2.518, 2.67, 3.147], [-6.294, 1.78, 3.147], [-7.553, 6.231, 3.147], [-6.294, 5.341, 3.147], [-7.553, 2.67, 3.147], [-3.777, 1.78, 3.147], [-5.036, 6.231, 3.147], [-3.777, 5.341, 3.147], [-5.036, 2.67, 3.147], [-3.776, 0.894, 4.406], [-3.769, 4.452, 4.407], [-5.032, 3.563, 4.401], [0.002, 0.004, 4.41], [-5.03, -0.004, 4.405], [-6.288, 0.89, 4.41], [-2.511, 3.557, 4.406], [-2.518, 0.001, 4.41], [-1.258, 4.457, 4.409], [-7.555, 3.56, 4.41], [-6.294, 4.454, 4.41], [-1.258, 0.894, 4.416], [-2.514, 2.672, 5.665], [-3.772, 1.781, 5.665], [-5.032, 2.674, 5.662], [-5.034, 6.238, 5.665], [-3.77, 5.344, 5.664], [0.008, 6.237, 5.669], [-1.253, 5.343, 5.67], [-6.291, 1.783, 5.669], [-2.513, 6.232, 5.666], [-6.29, 5.34, 5.671], [-7.548, 2.674, 5.678], [-1.256, 1.782, 5.686], [-5.019, 3.564, 6.908], [-5.031, 0.026, 6.92], [-3.773, 4.434, 6.921], [-2.515, 3.555, 6.927], [-3.77, 0.885, 6.933], [-6.278, 4.43, 6.937], [-1.257, 4.443, 6.932], [-2.512, 7.12, 6.928], [0.003, 3.582, 6.946], [-0.004, 7.133, 6.951], [-6.291, 0.886, 6.955], [-1.264, 0.873, 6.962], [-6.272, 5.381, 8.118], [-5.04, 6.226, 8.138], [-6.292, 1.863, 8.146], [0.005, 6.186, 8.157], [-2.531, 2.632, 8.166], [-3.795, 5.351, 8.15], [-2.506, 6.155, 8.158], [-3.766, 1.779, 8.197], [-0.005, 2.653, 8.179], [-5.004, 2.67, 8.191], [-1.264, 1.818, 8.225], [-1.242, 5.339, 8.193], [-4.754, 4.036, 9.686], [-3.61, -0.036, 9.875], [-1.637, 3.737, 9.96], [-6.706, 2.225, 10.025], [-6.464, 6.376, 10.132], [-1.098, 0.914, 10.128], [-4.782, 2.22, 11.389], [-6.771, 4.08, 11.618], [-2.472, 1.712, 12.052], [-1.368, 6.201, 12.159], [-4.382, 7.193, 12.422], [-3.977, 4.478, 12.425], [-7.118, 1.49, 12.613], [-6.294, 6.025, 12.888], [-1.322, 3.607, 12.821], [-2.617, 0.152, 14.124], [-4.485, 1.936, 14.008], [-6.617, 3.941, 14.516], [-0.175, 6.686, 14.743], [-1.978, 4.964, 14.72], [-4.79, 6.354, 15.19], [-1.588, 2.198, 15.184], [-3.913, 3.803, 15.26], [-6.461, 1.405, 15.372], [-0.249, 5.026, 16.587], [-2.107, 6.786, 16.58], [-4.194, 1.689, 16.964], [-5.37, 4.426, 17.194], [-7.186, 2.752, 17.238], [-2.451, 4.137, 17.661], [-6.792, 7.099, 17.74], [-1.538, 1.58, 17.873], [-4.119, 6.269, 17.892], [-5.477, 2.67, 18.975], [-7.405, 4.63, 19.152], [-1.892, 6.61, 19.497]]}, "structure_relaxed_in_r2scan": {"lattice_angstrom": [[0.0, 7.121, 0.0], [-7.553, 0.0, 0.0], [-1.474, 3.074, 34.159]], "species": ["Cu", "Cu", "Zr", "Zr", "Si", "Si", "Cu", "Cu", "Cu", "Cu", "Zr", "Si", "Zr", "Si", "Zr", "Si", "C", "C", "C", "C", "C", "C", "C", "C", "C", "C", "C", "C", "C", "C", "C", "C", "C", "C", "C", "C", "C", "C", "C", "C", "C", "C", "C", "C", "C", "C", "C", "C", "C", "C", "C", "C", "C", "C", "C", "C", "C", "C", "C", "C", "C", "C", "C", "C", "C", "C", "C", "C", "C", "C", "C", "C", "C", "C", "C", "C", "C", "C", "C", "C", "C", "C", "C", "C", "C", "C", "C", "C", "C", "C", "C", "C", "C", "C", "C", "C", "C", "C", "C", "C", "C", "C", "C", "C", "C", "C", "C", "C", "C", "C", "C", "C", "C", "C", "C", "C", "C", "C", "C", "C", "C", "C", "C", "C", "C", "C", "C", "C", "C", "C", "C", "C", "C", "C", "C", "C", "C", "C", "C", "C", "C", "C", "C", "C", "C", "C", "C", "C", "C", "C", "C", "C", "C", "C", "C", "C", "C", "C", "C", "C", "C", "C", "C", "C", "C", "C", "C", "C", "C", "C", "C", "C", "C", "C", "C", "C", "C", "C", "C", "C", "C", "C", "C", "C", "C", "C", "C", "C", "C", "C", "C", "C", "C", "C", "C", "C", "Si", "Zr", "Zr", "Cu", "Zr", "Si", "Cu", "Cu", "Cu", "Zr", "Cu", "Zr", "Zr", "Si", "Si", "Cu", "Cu", "Zr", "Cu", "Cu", "Zr", "Zr", "Si", "Si", "Cu", "Cu", "Zr", "Cu", "Cu", "Zr", "Zr", "Si", "Si", "Cu", "Cu", "Zr"], "cartesian_positions_angstrom": [[-1.755, 6.322, -14.495], [-3.509, 4.55, -14.418], [-3.45, 1.776, -14.048], [-6.404, 6.175, -13.941], [-0.582, 1.073, -13.775], [-5.507, 3.56, -13.696], [-3.643, 6.348, -12.758], [-1.72, 4.687, -12.659], [-1.702, 2.281, -12.198], [-6.657, 4.715, -11.715], [-6.454, 2.048, -11.604], [-3.594, 1.093, -11.264], [-3.934, 3.915, -11.312], [-5.454, 6.709, -11.247], [-1.162, 6.789, -11.249], [-1.124, 3.881, -10.612], [-3.755, 1.853, -9.483], [-5.044, 2.667, -9.463], [-5.048, 6.156, -9.449], [-3.767, 5.322, -9.452], [-1.26, 1.744, -9.423], [-2.521, 6.168, -9.391], [-2.465, 2.693, -9.418], [-6.294, 1.845, -9.413], [-0.049, 2.644, -9.414], [-6.329, 5.371, -9.389], [-1.252, 5.346, -9.356], [-0.007, 6.188, -9.361], [-5.034, 0.015, -8.235], [-3.766, 0.892, -8.222], [-6.298, 0.887, -8.216], [-5.038, 3.578, -8.212], [-2.52, 7.119, -8.202], [-6.304, 4.423, -8.204], [-1.266, 0.868, -8.185], [-0.003, 0.01, -8.178], [-3.778, 4.444, -8.182], [-0.008, 3.559, -8.162], [-2.519, 3.562, -8.155], [-1.266, 4.432, -8.111], [-5.038, 2.67, -6.94], [-3.78, 1.781, -6.939], [-6.3, 5.348, -6.931], [-5.04, 6.232, -6.946], [-1.268, 1.772, -6.918], [-7.558, 2.655, -6.918], [-3.782, 5.342, -6.929], [-6.292, 1.782, -6.934], [-2.528, 6.229, -6.921], [-2.522, 2.667, -6.913], [-7.553, 6.237, -6.91], [-1.262, 5.35, -6.902], [-6.294, 4.45, -5.669], [-5.036, 3.562, -5.671], [-3.78, 4.452, -5.667], [-3.778, 0.888, -5.672], [-7.553, 3.559, -5.666], [-6.293, 0.889, -5.672], [-1.26, 0.888, -5.66], [-2.52, -0.0, -5.671], [-5.036, 0.001, -5.679], [-2.519, 3.562, -5.658], [-1.258, 4.453, -5.652], [0.002, 0.001, -5.657], [-5.037, 2.67, -4.409], [-3.779, 1.781, -4.41], [-5.032, 6.232, -4.412], [-6.293, 1.779, -4.41], [-3.775, 5.34, -4.407], [0.003, 2.671, -4.406], [-2.52, 2.672, -4.404], [-1.259, 1.782, -4.404], [-2.52, 6.236, -4.407], [-6.29, 5.343, -4.407], [-1.26, 5.343, -4.4], [-7.551, 6.23, -4.402], [0.0, 0.0, -3.147], [-1.259, 4.451, -3.147], [0.0, 3.561, -3.147], [-1.259, 0.89, -3.147], [-5.036, 0.0, -3.147], [-6.294, 4.451, -3.147], [-5.036, 3.561, -3.147], [-6.294, 0.89, -3.147], [-2.518, 0.0, -3.147], [-3.777, 4.451, -3.147], [-2.518, 3.561, -3.147], [-3.777, 0.89, -3.147], [-6.294, 1.78, -1.888], [0.0, 6.231, -1.888], [-6.294, 5.341, -1.888], [0.0, 2.67, -1.888], [-3.777, 1.78, -1.888], [-5.036, 6.231, -1.888], [-3.777, 5.341, -1.888], [-5.036, 2.67, -1.888], [-1.259, 1.78, -1.888], [-2.518, 6.231, -1.888], [-1.259, 5.341, -1.888], [-2.518, 2.67, -1.888], [-5.036, 3.561, -0.629], [-6.294, 0.89, -0.629], [-5.036, 0.0, -0.629], [-6.294, 4.451, -0.629], [-2.518, 3.561, -0.629], [-3.777, 0.89, -0.629], [-2.518, 0.0, -0.629], [-3.777, 4.451, -0.629], [0.0, 3.561, -0.629], [-1.259, 0.89, -0.629], [0.0, 0.0, -0.629], [-1.259, 4.451, -0.629], [-3.777, 5.341, 0.629], [-5.036, 2.67, 0.629], [-3.777, 1.78, 0.629], [-5.036, 6.231, 0.629], [-1.259, 5.341, 0.629], [-2.518, 2.67, 0.629], [-1.259, 1.78, 0.629], [-2.518, 6.231, 0.629], [-6.294, 5.341, 0.629], [-7.553, 2.67, 0.629], [-6.294, 1.78, 0.629], [-7.553, 6.231, 0.629], [-2.518, 0.0, 1.888], [-3.777, 4.451, 1.888], [-2.518, 3.561, 1.888], [-3.777, 0.89, 1.888], [0.0, 0.0, 1.888], [-1.259, 4.451, 1.888], [0.0, 3.561, 1.888], [-1.259, 0.89, 1.888], [-5.036, 0.0, 1.888], [-6.294, 4.451, 1.888], [-5.036, 3.561, 1.888], [-6.294, 0.89, 1.888], [-1.259, 1.78, 3.147], [-2.518, 6.231, 3.147], [-1.259, 5.341, 3.147], [-2.518, 2.67, 3.147], [-6.294, 1.78, 3.147], [-7.553, 6.231, 3.147], [-6.294, 5.341, 3.147], [-7.553, 2.67, 3.147], [-3.777, 1.78, 3.147], [-5.036, 6.231, 3.147], [-3.777, 5.341, 3.147], [-5.036, 2.67, 3.147], [-3.771, 0.89, 4.404], [-3.771, 4.448, 4.403], [-5.033, 3.561, 4.403], [0.003, -0.001, 4.411], [-5.032, 0.002, 4.404], [-6.293, 0.89, 4.411], [-2.511, 3.556, 4.407], [-2.513, -0.003, 4.408], [-1.255, 4.451, 4.405], [-7.55, 3.561, 4.41], [-6.291, 4.453, 4.409], [-1.256, 0.887, 4.41], [-2.508, 2.663, 5.663], [-3.767, 1.779, 5.662], [-5.029, 2.665, 5.657], [-5.031, 6.239, 5.662], [-3.772, 5.345, 5.661], [0.01, 6.228, 5.667], [-1.251, 5.342, 5.668], [-6.293, 1.783, 5.675], [-2.511, 6.226, 5.661], [-6.284, 5.342, 5.673], [-7.547, 2.668, 5.674], [-1.251, 1.772, 5.684], [-5.023, 3.557, 6.905], [-5.03, 0.025, 6.924], [-3.771, 4.435, 6.908], [-2.515, 3.56, 6.921], [-3.775, 0.893, 6.925], [-6.278, 4.434, 6.935], [-1.254, 4.442, 6.92], [-2.521, 7.11, 6.938], [0.002, 3.582, 6.94], [0.008, 7.11, 6.959], [-6.293, 0.879, 6.958], [-1.26, 0.854, 6.956], [-6.243, 5.361, 8.149], [-5.032, 6.242, 8.13], [-6.3, 1.862, 8.131], [0.007, 6.164, 8.158], [-2.541, 2.63, 8.146], [-3.8, 5.334, 8.166], [-2.488, 6.156, 8.144], [-3.778, 1.784, 8.203], [-0.011, 2.65, 8.148], [-5.017, 2.675, 8.177], [-1.271, 1.812, 8.199], [-1.246, 5.323, 8.2], [-4.839, 4.128, 9.591], [-3.612, -0.026, 9.82], [-1.685, 3.774, 9.891], [-6.787, 2.317, 10.02], [-6.46, 6.43, 10.14], [-1.074, 0.804, 10.014], [-4.799, 2.291, 11.277], [-6.911, 4.121, 11.652], [-2.524, 1.713, 12.024], [-1.459, 6.222, 12.146], [-4.476, 7.272, 12.365], [-4.104, 4.493, 12.399], [-7.159, 1.548, 12.563], [-6.389, 6.073, 12.856], [-1.417, 3.626, 12.805], [-2.748, 0.156, 14.079], [-4.62, 1.972, 14.023], [-6.768, 4.001, 14.522], [-0.307, 6.736, 14.714], [-2.11, 4.992, 14.707], [-4.902, 6.412, 15.148], [-1.764, 2.202, 15.129], [-4.06, 3.851, 15.252], [-6.608, 1.46, 15.356], [-0.403, 5.069, 16.568], [-2.275, 6.83, 16.56], [-4.37, 1.76, 16.959], [-5.528, 4.485, 17.175], [-7.366, 2.806, 17.22], [-2.598, 4.207, 17.643], [-6.988, 7.143, 17.696], [-1.726, 1.635, 17.849], [-4.3, 6.339, 17.875], [-5.685, 2.721, 18.968], [-7.574, 4.68, 19.13], [-2.076, 6.662, 19.483]]}}], "notes_on_the_results": {"notes": ["the search could add or remove atoms at the chemical potentials given, as if from a reservoir, and the interface energy includes what that gained; had the two crystals been their only source, with pure elements left over, the same cells would give 4.54 J/m², or less if those elements reacted in turn"]}, "run_times": ["structure search with the learned potential PET-MAD (232 atoms): 1,170 s on 16 vCPUs (AMD EPYC).", "r²SCAN relaxation in our DFT code (232 atoms): 748 s on 16 vCPUs (Intel Xeon).", "r²SCAN single point in our DFT code (232 atoms): 2,204 s on 16 vCPUs (Intel Xeon)."]}